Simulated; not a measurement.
{"formula": "La2Pt4AlSi3", "space_group": "P-4m2", "property": "relaxed structure and formation energy", "method": {"name": "r²SCAN", "program": "our DFT code", "known_error": "On alloys and other crystals with few anions or none in our tests, it missed measured formation enthalpies by 0.05 eV per atom and volumes by 1.5% on average. Its competing phases and elements may have used one too. Put on one zero, their energies agreed within 0.13 meV per atom in nine of ten, but about one magnetic run in fifty ended in another state."}, "notes": ["A learned potential took the relaxation's first steps, and DFT finished it. No distortion of lower symmetry was looked for, except any that an order of spins or orbitals brings, so the crystal may be unstable against one.", "The values with spin–orbit coupling rest on a further run, with no atom moved. All the others leave it out. In our tests on six compounds, our DFT code and VASP differed by 0.01 eV per atom on average in the coupling's effect on the formation energy.", "The hull is built from a list of measured and predicted phases of these elements, in the same method. Most of those were relaxed by a learned potential and then loosely by DFT, which in a few left the potential's cell as it was.", "In our tests the cohesive energies of 22 transition metals missed by 0.4 eV per atom on average, and a compound carries its elements' errors in proportion.", "The states at the Fermi level are averaged over about 0.1 eV.", "A label such as Pt1 counts that element's sites, in the structure's order.", "The formation energy is relative to double hcp La, fcc Pt, fcc Al and diamond Si.", "Our list of phases has no other structure of this formula, so none was compared."], "structure": {"cell": {"a": 4.295, "c": 10.051}, "sites": [["La", "2g", 0, 0.5, 0.2516], ["Pt", "1a", 0, 0, 0], ["Pt", "1b", 0.5, 0.5, 0], ["Pt", "2g", 0, 0.5, 0.6301], ["Al", "1c", 0.5, 0.5, 0.5], ["Si", "1d", 0, 0, 0.5], ["Si", "2g", 0, 0.5, 0.8737]], "relaxed_in": "r²SCAN", "before_relaxation": {"source": "a calculated one from the Alexandria database", "space_group": "P-4m2", "cell": {"a": 4.322, "c": 10.027}, "sites": [["La", "2g", 0, 0.5, 0.2521], ["Pt", "1a", 0, 0, 0], ["Pt", "1b", 0.5, 0.5, 0], ["Pt", "2g", 0, 0.5, 0.6305], ["Al", "1c", 0.5, 0.5, 0.5], ["Si", "1d", 0, 0, 0.5], ["Si", "2g", 0, 0.5, 0.8739]]}}, "values": {"formation_energy_eV_per_atom": -1.204, "energy_above_hull_meV_per_atom": 0, "cohesive_energy_eV_per_atom": 6.02, "band_gap_eV": 0.0, "states_at_fermi_level_per_eV_per_atom": 0.49, "unenhanced_sommerfeld_coefficient_mJ_per_K2_per_mol_of_atoms": 1.16, "density_g_per_cm3": 10.47, "volume_Å3_per_atom": 18.54, "magnetic_order": "none", "formation_energy_with_spin_orbit_eV_per_atom": -1.192, "band_gap_with_spin_orbit_eV": 0.0, "states_at_fermi_level_with_spin_orbit_per_eV_per_atom": 0.49, "dimensions_of_bonding": 3, "is_polar": false, "nearest_neighbours_Å": {"Pt–Si": 2.45, "Pt–Al": 2.51, "La–Pt": 3.26}, "neighbours": {"La": "8 Pt (4 at 3.26 and 4 at 3.32 Å), 6 Si at 3.29 Å and 2 Al at 3.29 Å [1 more Si at 3.80 Å]", "Pt1 and Pt2": "4 Si at 2.49 Å, 4 Pt at 3.04 Å and 4 La at 3.32 Å", "Pt3": "3 Si (1 at 2.45 and 2 at 2.51 Å), 2 Al at 2.51 Å and 4 La at 3.26 Å", "Al": "4 Pt at 2.51 Å, 4 Si at 3.04 Å and 4 La at 3.29 Å", "Si1": "4 Pt at 2.51 Å, 4 Al at 3.04 Å and 4 La at 3.29 Å", "Si2": "5 Pt (1 at 2.45 and 4 at 2.49 Å) and 4 La at 3.29 Å [1 more La at 3.80 Å]"}, "shortest_distances_of_other_pairs_Å": {"Si–Si": 3.96}, "lowest_mixture_of_other_formulas": [{"formula": "LaPt2Si2", "space_group": "P4/nmm", "share_of_atoms": 0.5, "formation_energy_eV_per_atom": -1.189, "structure_is_from": "the Materials Project"}, {"formula": "LaPt2AlSi", "space_group": "P4/nmm", "share_of_atoms": 0.5, "formation_energy_eV_per_atom": -1.206, "structure_is_from": "OQMD"}], "energy_above_that_mixture_meV_per_atom": -6}, "notes_on_the_results": {"notes": ["The relaxed crystal is itself among the listed phases, one from Alexandria.", "No lower state came from starting with parallel or opposed spins."]}, "run_times": {"relaxation_and_ground_state": ["The learned potential PET-MAD, first guess at the structure, which DFT may not use (10 atoms): 13 s on 4 vCPUs (AMD EPYC).", "Our DFT code, r²SCAN single point, 9 runs (10 atoms): from 7 s (192 k-points, light settings) to 28 s (192 k-points, spin-polarised, light settings) on 4 vCPUs, summing to 2.4 min.", "Our DFT code, r²SCAN single point, 3 runs (20 atoms, spin-polarised, light settings): from 15 s (96 k-points) to 20 s (128 k-points) on 16 vCPUs (AMD EPYC), summing to 55 s.", "Our DFT code, r²SCAN relaxation (10 atoms, 196 k-points, 5 steps): 11 s on 4 vCPUs (AMD EPYC 9R45).", "Our DFT code, r²SCAN single point with band energies (10 atoms, 256 k-points, bands at 126 k-points): 8 s on 16 vCPUs (AMD EPYC).", "Our DFT code, r²SCAN single point with density of states (10 atoms, 147 k-points, 1,176-point k-mesh for the density of states): 17 s on 4 vCPUs (AMD EPYC).", "Our DFT code, r²SCAN+SOC single point with density of states (10 atoms, 147 k-points, 1,176-point k-mesh for the density of states): 4 s on one H100 GPU.", "Together these used 29 vCPU-minutes and 4 s of an H100."]}}